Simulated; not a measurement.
{"formula": "Mg3Cr2O8", "space_group": "C222_1", "property": "electric field gradients and quadrupole couplings", "method": {"name": "r²SCAN+U (U = 1 eV on Cr)", "program": "dft", "known_error": "In our tests on 74 crystals, none a known magnet or with a U, 83 quadrupole couplings lay typically 10% from the measured ones, but small ones can be far off, and in four salts with nearly degenerate d orbitals Fe's Mössbauer splittings were mostly 1.6 to 3 times too large."}, "notes": ["The gradients are for atoms at rest. Vzz is the tensor's principal value of largest size. A coupling is the size of eQVzz/h, for the isotope's tabulated quadrupole moment Q (Stone, IAEA, INDC(NDS)-0833, 2021). A site's number counts its element's sites in the structure's order.", "The gradients are those of the magnetic state, whose order, uneven filling of the orbitals or slight distortion can give a site a gradient or an asymmetry that the structure's symmetry forbids. Where it makes a site's atoms differ, the largest is given. An NQR line leaves out the hyperfine field of that order, which would split it.", "The remaining notes are on the crystal's structure and ground state.", "The crystal's structure is within 0.1 Å of space group Cmce.", "r²SCAN+U can choose the wrong magnetic order, or give one to a crystal that really has none.", "With a U, an order of the d orbitals can distort a crystal far more than it really does."], "caution": "Some of these results are doubtful; see the notes after them.", "structure": {"cell": {"a": 6.042, "b": 11.382, "c": 8.222}, "sites": [["Mg", "4a", 0.2454, 0, 0], ["Mg", "4b", 0, 0.1376, 0.25], ["Mg", "4b", 0, 0.6334, 0.25], ["Cr", "8c", 0.2492, 0.3788, 0.1202], ["O", "8c", 0.0205, 0.3841, 0.0045], ["O", "8c", 0.0221, 0.1185, 0.5016], ["O", "8c", 0.2448, 0.2484, 0.7276], ["O", "8c", 0.2494, 0.0027, 0.2479]], "relaxed_in": "r²SCAN+U (U = 1 eV on Cr)", "starting_structure": "a guess, made by putting other elements into another crystal's structure, and relaxing or resizing it with learned potentials"}, "values": {"sites": {"Mg1": {"Vzz_1e21_V_per_m2": 1.58, "asymmetry": 0.63, "Vzz_axis": "at 79° to its shortest bond (to O)", "isotope": "25Mg", "quadrupole_coupling_size_MHz": 7.59, "highest_NQR_line_MHz": 2.14}, "Mg2": {"Vzz_1e21_V_per_m2": -0.186, "asymmetry": 0.23, "Vzz_axis": "at 43° to its shortest bond (to O)", "isotope": "25Mg", "quadrupole_coupling_size_MHz": 0.893, "highest_NQR_line_MHz": 0.265}, "Mg3": {"Vzz_1e21_V_per_m2": 0.62, "asymmetry": 0.16, "Vzz_axis": "along c (towards a neighbouring O)", "isotope": "25Mg", "quadrupole_coupling_size_MHz": 2.97, "highest_NQR_line_MHz": 0.887}, "Cr": {"Vzz_1e21_V_per_m2": 7.68, "asymmetry": 0.57, "isotope": "53Cr", "quadrupole_coupling_size_MHz": 27.8, "highest_NQR_line_MHz": 14.7}, "O1": {"Vzz_1e21_V_per_m2": -5.5, "asymmetry": 0.76, "isotope": "17O", "quadrupole_coupling_size_MHz": 3.41, "highest_NQR_line_MHz": 0.938}, "O2": {"Vzz_1e21_V_per_m2": 5.02, "asymmetry": 0.82, "isotope": "17O", "quadrupole_coupling_size_MHz": 3.11, "highest_NQR_line_MHz": 0.846}, "O3": {"Vzz_1e21_V_per_m2": 5.2, "asymmetry": 0.67, "isotope": "17O", "quadrupole_coupling_size_MHz": 3.22, "highest_NQR_line_MHz": 0.899}, "O4": {"Vzz_1e21_V_per_m2": 6.04, "asymmetry": 0.57, "isotope": "17O", "quadrupole_coupling_size_MHz": 3.74, "highest_NQR_line_MHz": 1.06}}}, "ground_state": {"method": "r²SCAN+U", "program": "dft", "energy_above_hull_meV_per_atom": 85, "magnetic_order": "ferromagnetic"}, "notes_on_the_results": {"notes": ["Where the asymmetry is near 1, Vzz's sign and axis say little.", "The remaining notes are on the crystal's structure and ground state.", "The crystal's relaxation began in space group Cmce with 26 atoms in the primitive cell, and didn't keep that symmetry.", "The electrons with a U may settle in several states, and this is the lowest that a search found in this cell.", "In our tests on oxides of tetravalent or pentavalent Cr, so narrow a gap in r²SCAN with a U was typically a quarter of HSE06's. So it may be several times too narrow, though the only one that we could set against measurement was too wide."]}, "run_times": {"this_property": ["r²SCAN+U single point with electric field gradients (26 atoms, 144 k-points, spin-polarised): 43 s on 16 vCPUs (AMD EPYC)."]}}